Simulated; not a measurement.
{"defect": "a vacancy of Si", "passivant": "3 H", "place": "3.4 Å into the Si₀.₇₅Ge₀.₂₅ from interface 1, the (001) interface of Si₀.₇₅Ge₀.₂₅ under Si", "stack": "Si₀.₇₅Ge₀.₂₅ on Si(001)", "series": ["H at one Si vacancy (at Si97, a vacancy of Si) in a stack of Si₀.₇₅Ge₀.₂₅ on Si(001), by the number of passivating atoms"], "model": "The clean cell has 240 atoms and is 12.2 × 12.2 Å in the plane. It repeats 17 Å of Si₀.₇₅Ge₀.₂₅ and 16 Å of Si, with no vacuum. The cell is a coherent (001) superlattice of 17 Å of Si₀.₇₅Ge₀.₂₅ and 16 Å of Si, with Si's r²SCAN lattice constant in the plane (a = 5.444 Å). The Si₀.₇₅Ge₀.₂₅ is compressed by 0.9%. The alloy is quasi-random, with nearly its mean composition in each plane, and its band edges are those of a small cell that was chosen to match larger random ones'. It was built from the ideal lattices, and r²SCAN relaxed its atoms and, with the alloy ordered, its period.", "method": "Plane-wave PAW DFT in our DFT code, with waves that fade out about a cutoff of 510 eV and end at 561, the one k-point (¼, ¼, ¼) and 0.01 eV of Gaussian smearing. The meta-GGA r²SCAN and the screened hybrid HSE06 each relaxed all the atoms, at a fixed lattice. The learned potential PET-MAD, which knows no charge, relaxed 62 starts of the bare defect and 56 with the passivant, and proposed their forms. Rough neutral single points, and then the relaxed states' orbitals, suggested which charges could be stable with the Fermi level between about -0.2 and 1.2 eV on HSE06's scale below. No charge past ±4 was tried, nor past ±2 in a cell that differs from the clean one only by an O atom or an added H. r²SCAN relaxed the likeliest forms, and any that were built by rule, with the charge +2, +1, 0, −1, −2, −3 or −4 when bare and +3, +2, +1, 0 or −1 with the passivant. In each charge that the bare defect or the passivated one held, it also relaxed any new form among the lowest two that another learned potential found from those forms and 32 or more distortions. For the bare and the passivated defect that search had two rounds, whose starts and forms are counted together, repeats included. The second had more and other distortions, and handed up to twice as many forms to r²SCAN. HSE06 relaxed the lowest of them, and further starts. Each charge's lowest state was then solved again with a free spin and a search for lower electronic states. A charge counts only if it stays at the defect, and its periodic images are removed by this study's own solution of Komsa and Pasquarello's model for layered dielectrics. The single points are only of the charges that HSE06 holds. So small a cell can't show a shallow level. A layer's band edges are calculated apart, in the same functional on a k-mesh, and lined up by the potential at its inner atoms. They are the bulk material's, and lack a thin layer's confinement, though a monolayer's are those of the lone sheet. A crystal's have r²SCAN's shift from spin–orbit coupling, which nothing else has, and a glass's lie in the tails of its bands. No energy has vibrations or temperature.", "known_errors": "Against 10 measured activation energies of H₂'s reaction with dangling bonds and of the H's loss, with zero-point terms, HSE06 was 0.35 eV off on average (16% of their size). That missed our marks, but beat predicting no change between like cases. The others' mean misses were: HISS 0.36 eV (17%), r²SCAN 0.39 eV (18%). At the Si and Ge of a channel, its barriers counted from H₂ in the gas were on average 0.33 eV too low (21%), and its energies to free an H atom 0.48 eV too high (18%). Some of the measured barriers count from H₂ dissolved in the oxide, which could move that first error by 0.1 eV (6%) either way. Those are all in Si, SiGe, SiC or SiO₂, and no other material's, passivant's or step's energy was checked. r²SCAN's anharmonic X–H stretches were on average 2.6% from 12 measured ones, some of them on free surfaces. That failed our check, as it did no better between like cases than predicting no change. Against 10 measured levels of dangling bonds at Si and SiC under SiO₂, HSE06 was 0.58 eV off on average (28% of the gap). That failed our check, as it did no better between like cases than predicting no change. On Si its +1/0 levels were on average 0.31 eV too low (28%), and its 0/−1 levels 0.13 eV too high (12%). On SiC those of a C adatom over a second-layer C, which may not be the measured centre, were 2.01 eV too high (62%). Against 46 measured levels of main-group defects in bulk crystals, placed in the middle of such stacks' channels, HSE06 gave a value for 43, and was 0.13 eV off on average (7% of the gap). That missed our marks, but beat predicting no change between like cases. Against 24 measured levels of transition metals placed likewise, HSE06 was 0.18 eV off on average (13% of the gap). That passed our check. Against 7 measured valence offsets of heterojunctions, HSE06 was 0.12 eV off on average (23% of their size). That missed our marks, but beat predicting no change between like cases. HSE06's isotropic hyperfine couplings were a median of 22% from 9 measured ones. That missed our marks, but beat predicting no change between like cases. This stack's HSE06 barrier for holes from Si₀.₇₅Ge₀.₂₅ into Si, as a mean over its interfaces, is 0.04 eV (21%) over the median of 4 laboratories' measurements. A 4×4 k-mesh moved r²SCAN's formation energies of seven defects by up to 0.03 eV (about 1%) in a stack on Si that is 12 Å wide, and a Si vacancy's by 0.18 eV (about 5%) in one of 11 Å. The search for forms had one round unless the method says two, and it can miss a lower one, above all in a glass. After one round, a harder search put some charge over 0.1 eV lower in r²SCAN in 18 of 70 random defects, by 0.55 eV on average (19% of those formation energies) and up to 1.3. After two, a third round did so in 8 of 50 others, by 0.47 eV on average (23% of those formation energies) and up to 1.0. A state with fewer than two unpaired electrons had our DFT code's light search for lower electronic states, and its standard one lowered none of 180 such states. In 139 defects, VASP's r²SCAN levels on the same structures differed by 0.02 eV on average (0.8% of the first layer's HSE06 gap). In 73 cases drawn at random, a wider search from another seed found a passivated form over 0.1 eV lower in r²SCAN for 21, by up to 3.44 eV (74% of its binding energy). In 69 cases, VASP's r²SCAN binding energy on the same structures differed by 0.03 eV on average (0.5%).", "notes": ["The lone interstitial: In HSE06's charge +1 it brings the new bonds Si56–H241 and Si66–H241. In HSE06's charge −1 it brings the new bond Si62–H241.", "Bare: In r²SCAN charge 0 lies 0.53 eV lower, by its relaxation alone, once the defect has moved to a site nearby, which isn't counted here.", "Bare: In r²SCAN charge −1 lies 0.64 eV lower, by its relaxation alone, once the defect has moved to a site nearby, which isn't counted here.", "Bare: At a level outside the gap of Si₀.₇₅Ge₀.₂₅, one of the two charges would in time give its carrier to those bands. It stays at the defect here, since this thin cell's gap is wider or its own atoms hold it."], "conventions": "Edges, levels and orbitals count from each functional's own valence edge of Si₀.₇₅Ge₀.₂₅, where that layer comes nearest to the bare defect, though a lone interstitial inside that layer counts from the edge at its own place. A built-in field makes that edge vary with depth, which moves any energy that changes the charge. A binding energy is what it takes to remove the passivant, and a reaction energy is negative where passivation gives energy off. An energy at an edge or at mid-gap has the Fermi level there in Si₀.₇₅Ge₀.₂₅, and each defect in its lowest held charge. Atoms keep their numbers in the clean stack, added ones follow those, and z runs across the layers. Each near atom is at its periodic image nearest the defect, so a bond may cross the cell's edge. An IAO charge is an atom's charge in our DFT code's intrinsic atomic orbitals.", "band_edges_eV": {"HSE06": {"Si₀.₇₅Ge₀.₂₅": {"valence": 0.0, "conduction": 0.91}, "Si": {"valence": -0.26, "conduction": 0.87}}, "HISS": {"Si₀.₇₅Ge₀.₂₅": {"valence": 0.0, "conduction": 1.17}, "Si": {"valence": -0.28, "conduction": 1.13}}, "TASK": {"Si₀.₇₅Ge₀.₂₅": {"valence": 0.0, "conduction": 0.83}, "Si": {"valence": -0.25, "conduction": 0.76}}, "r²SCAN": {"Si₀.₇₅Ge₀.₂₅": {"valence": 0.0, "conduction": 0.57}, "Si": {"valence": -0.24, "conduction": 0.52}}, "G₀W₀ from HSE06, in the bulk crystal, on HSE06's scale, with no like correction to the defect's levels": {"known_error": "G₀W₀'s edges aren't shown to be better than the hybrids'. It has no vertex terms or vibrations, its gap of Si is 1.41 eV, or 26% over the 1.12 measured at room temperature, and a start from r²SCAN made seven crystals' gaps 6 to 15% narrower.", "Si₀.₇₅Ge₀.₂₅": {"valence": -0.55, "conduction": 0.62}, "Si": {"valence": -0.81, "conduction": 0.6}}}, "binding_energy_eV": {"against 3 free H atoms": {"with both in charge +1": {"HSE06": 9.01, "HISS": 9.55, "r²SCAN": 8.97}, "with both in charge 0": {"HSE06": 8.77, "HISS": 9.48, "r²SCAN": 8.88}, "with both in charge −1": {"HSE06": 8.73, "HISS": 9.32, "r²SCAN": 8.83}, "at the valence edge": {"HSE06": 8.81, "HISS": 9.55, "r²SCAN": 8.88}, "at mid-gap": {"HSE06": 8.64, "HISS": 9.48, "r²SCAN": 8.65}, "at the conduction edge": {"HSE06": 7.98, "HISS": 8.58, "r²SCAN": 8.18}}, "against 3 separate atoms of interstitial H, as found at one place 8.3 Å into the Si₀.₇₅Ge₀.₂₅": {"at the valence edge, where HSE06 gives that the charge +1": {"HSE06": 5.31, "r²SCAN": 5.74}, "at mid-gap, where HSE06 gives that the charge +1": {"HSE06": 6.5, "r²SCAN": 6.15}, "at the conduction edge, where HSE06 gives that the charge −1": {"HSE06": 4.51, "r²SCAN": 4.83}}}, "reaction_energy_at_mid-gap_eV": {"exchanging atoms with H₂ molecules": {"HSE06": -1.84, "HISS": -2.7, "r²SCAN": -1.65}}, "effect on the gap of Si₀.₇₅Ge₀.₂₅": {"bare, it has a deep level in the gap; with the passivant, it has a deep level in the gap": ["HSE06", "HISS", "TASK", "r²SCAN"]}, "lowest_held_charges_as_the_Fermi_level_rises_through_that_gap": {"bare": {"HSE06": ["0", "−2"], "HISS": ["+1", "0", "−2"], "TASK": ["0", "−2"], "r²SCAN": ["0", "−2"]}, "passivated": {"HSE06": ["+1", "0", "−1"], "HISS": ["+1", "0", "−1"], "TASK": ["0", "−1"], "r²SCAN": ["0", "−1"]}}, "charge_transition_levels_eV": {"bare": {"+2/+1": {"HSE06": -0.25, "HISS": -0.17, "TASK": -0.35, "r²SCAN": -0.26}, "+1/0": {"HSE06": -0.2, "HISS": 0.04, "TASK": -0.32, "r²SCAN": -0.23}, "0/−1, which are never the lowest together in HSE06": {"HSE06": 0.62, "HISS": 0.8, "TASK": 0.53, "r²SCAN": 0.41}, "0/−2": {"HSE06": 0.39, "HISS": 0.61, "TASK": 0.22, "r²SCAN": 0.17}, "−1/−2, which are never the lowest together in HSE06": {"HSE06": 0.16, "HISS": 0.43, "TASK": -0.09, "r²SCAN": -0.08}}, "passivated": {"+1/0": {"HSE06": 0.05, "HISS": 0.11, "TASK": -0.16, "r²SCAN": -0.14}, "0/−1": {"HSE06": 0.66, "HISS": 0.95, "TASK": 0.63, "r²SCAN": 0.47}}}, "agreement_of_the_functionals": {"spread_of_the_binding_energy_at_mid-gap": "0.84 eV, or 10% of HSE06's binding energy", "all_give_the_reaction_with_the_elements_one_sign": true}, "bare_at_mid-gap_in_HSE06": [{"charge": "−2", "net_spin_moment_mu_B": 0, "atoms": [{"atom": "Si82", "bonds_angstrom": {"Si102": 2.51, "Si107": 2.535, "Si87": 2.545}, "bond_angles_degrees": [91.6, 92.4, 92.7], "iao_charge": 0.14, "iao_charge_in_the_clean_stack": 0.07}, {"atom": "Si107", "bonds_angstrom": {"Si95": 2.353, "Si118": 2.361, "Si114": 2.427, "Si82": 2.535}, "bond_angles_degrees": [102.0, 104.1, 107.4, 107.5, 109.1, 125.4], "iao_charge": -0.06, "iao_charge_in_the_clean_stack": 0.0}, {"atom": "Si102", "bonds_angstrom": {"Si92": 2.36, "Si112": 2.363, "Si117": 2.407, "Si82": 2.51}, "bond_angles_degrees": [101.9, 102.9, 106.7, 108.0, 110.1, 126.6], "iao_charge": -0.06, "iao_charge_in_the_clean_stack": 0.0}, {"atom": "Si87", "bonds_angstrom": {"Si74": 2.354, "Si77": 2.358, "Si94": 2.419, "Si82": 2.545}, "bond_angles_degrees": [102.4, 102.5, 106.8, 109.3, 109.8, 124.7], "iao_charge": -0.06, "iao_charge_in_the_clean_stack": 0.0}, {"atom": "Ge72", "bonds_angstrom": {"Si90": 2.407, "Si62": 2.409, "Ge70": 2.54}, "bond_angles_degrees": [98.4, 98.5, 107.1], "iao_charge": -0.15, "iao_charge_in_the_clean_stack": -0.07}, {"atom": "Ge78", "bonds_angstrom": {"Si88": 2.413, "Si67": 2.418, "Si63": 2.453}, "bond_angles_degrees": [97.3, 99.3, 108.2], "iao_charge": -0.23, "iao_charge_in_the_clean_stack": -0.09}, {"atom": "Ge93", "bonds_angstrom": {"Si110": 2.406, "Si103": 2.407, "Ge86": 2.541}, "bond_angles_degrees": [98.5, 98.5, 107.4], "iao_charge": -0.15, "iao_charge_in_the_clean_stack": -0.07}], "distances_across_the_defect_angstrom": {"Si82–Si102": 2.51, "Si82–Si107": 2.53, "Si82–Si87": 2.54, "Si107–Si102": 3.62, "Si102–Si87": 3.66, "Si107–Si87": 3.67}, "new_bonds_angstrom": {"Si82–Si87": 2.54, "Si82–Si102": 2.51, "Si82–Si107": 2.53}, "broken_bonds_angstrom": {"Ge72–Si82": 2.76, "Ge78–Si82": 2.89, "Si82–Ge93": 2.77}, "largest_move_of_a_host_atom_angstrom": {"within 5 Å": 1.45, "beyond": 0.26}, "localised_orbitals": [{"eV": 0.41, "spin": "both", "filling": 1.0, "share_on_the_near_atoms": 0.44, "largest_shares": {"Ge93": 0.14, "Ge78": 0.06, "Si87": 0.06, "Si82": 0.04}}, {"eV": 0.52, "spin": "both", "filling": 1.0, "share_on_the_near_atoms": 0.45, "largest_shares": {"Ge78": 0.12, "Ge72": 0.12, "Si107": 0.05, "Si90": 0.05}}], "included_correction_for_periodic_images_eV": 0.15}], "passivated_in_HSE06": [{"charge": "+1", "net_spin_moment_mu_B": 0, "atoms": [{"atom": "H241", "bonds_angstrom": {"Si107": 1.481}, "iao_charge": -0.1}, {"atom": "H242", "bonds_angstrom": {"Si102": 1.481}, "iao_charge": -0.09}, {"atom": "H243", "bonds_angstrom": {"Si87": 1.488}, "iao_charge": -0.1}, {"atom": "Si82", "bonds_angstrom": {"Ge72": 2.346, "Ge78": 2.355, "Ge93": 2.355}, "bond_angles_degrees": [115.7, 117.6, 117.8], "iao_charge": 0.26, "iao_charge_in_the_clean_stack": 0.07}, {"atom": "Si107", "bonds_angstrom": {"H241": 1.481, "Si118": 2.333, "Si95": 2.334, "Si114": 2.357}, "bond_angles_degrees": [104.5, 105.0, 109.9, 110.4, 112.7, 113.8], "iao_charge": 0.1, "iao_charge_in_the_clean_stack": 0.0}, {"atom": "Si102", "bonds_angstrom": {"H242": 1.481, "Si112": 2.337, "Si92": 2.34, "Si117": 2.348}, "bond_angles_degrees": [103.9, 104.8, 109.7, 110.6, 112.1, 115.3], "iao_charge": 0.1, "iao_charge_in_the_clean_stack": 0.0}, {"atom": "Si87", "bonds_angstrom": {"H243": 1.488, "Si74": 2.328, "Si77": 2.333, "Si94": 2.36}, "bond_angles_degrees": [104.2, 104.3, 111.2, 111.7, 111.8, 113.1], "iao_charge": 0.1, "iao_charge_in_the_clean_stack": 0.0}], "distances_across_the_defect_angstrom": {"Si107–Si102": 4.14, "Si82–Si87": 4.18, "Si102–Si87": 4.2, "Si107–Si87": 4.21, "Si82–Si107": 4.23, "Si82–Si102": 4.25}, "new_bonds_angstrom": {"Si87–H243": 1.49, "Si102–H242": 1.48, "Si107–H241": 1.48}, "largest_move_of_a_host_atom_angstrom": {"within 5 Å": 0.37, "beyond": 0.07}, "localised_orbitals": [{"eV": 0.34, "spin": "both", "filling": 0.0, "share_on_the_near_atoms": 0.61, "largest_shares": {"Si82": 0.36}}], "included_correction_for_periodic_images_eV": 0.05}, {"charge": "0", "net_spin_moment_mu_B": 1, "atoms": [{"atom": "H241", "bonds_angstrom": {"Si82": 1.477}, "iao_charge": -0.09}, {"atom": "H242", "bonds_angstrom": {"Si102": 1.484}, "iao_charge": -0.09}, {"atom": "H243", "bonds_angstrom": {"Si87": 1.478}, "iao_charge": -0.08}, {"atom": "Si82", "bonds_angstrom": {"H241": 1.477, "Ge78": 2.367, "Ge93": 2.368, "Ge72": 2.377}, "bond_angles_degrees": [104.2, 104.3, 110.2, 111.6, 111.7, 114.5], "iao_charge": 0.17, "iao_charge_in_the_clean_stack": 0.07}, {"atom": "Si107", "bonds_angstrom": {"Si118": 2.331, "Si95": 2.334, "Si114": 2.335}, "bond_angles_degrees": [111.3, 112.1, 113.1], "iao_charge": -0.03, "iao_charge_in_the_clean_stack": 0.0}, {"atom": "Si102", "bonds_angstrom": {"H242": 1.484, "Si117": 2.333, "Si112": 2.336, "Si92": 2.358}, "bond_angles_degrees": [103.8, 104.2, 111.5, 112.1, 112.2, 112.4], "iao_charge": 0.1, "iao_charge_in_the_clean_stack": 0.0}, {"atom": "Si87", "bonds_angstrom": {"H243": 1.478, "Si74": 2.332, "Si94": 2.337, "Si77": 2.346}, "bond_angles_degrees": [104.1, 105.4, 109.2, 111.0, 113.1, 113.4], "iao_charge": 0.1, "iao_charge_in_the_clean_stack": 0.0}], "distances_across_the_defect_angstrom": {"Si82–Si107": 4.01, "Si107–Si102": 4.02, "Si82–Si87": 4.1, "Si107–Si87": 4.13, "Si82–Si102": 4.14, "Si102–Si87": 4.2}, "new_bonds_angstrom": {"Si82–H241": 1.48, "Si87–H243": 1.48, "Si102–H242": 1.48}, "largest_move_of_a_host_atom_angstrom": {"within 5 Å": 0.19, "beyond": 0.06}, "hirshfeld_spins": {"Si107": 0.49}, "hyperfine_couplings_MHz": [{"atom": "Si107", "isotope": "Si-29", "isotropic": -280.0, "principal_values": [-410.9, -214.8, -214.4]}, {"atom": "Si124", "isotope": "Si-29", "isotropic": -33.3, "principal_values": [-43.2, -28.9, -27.8]}, {"atom": "Ge105", "isotope": "Ge-73", "isotropic": -16.6, "principal_values": [-21.0, -14.7, -14.2]}, {"atom": "Si102", "isotope": "Si-29", "isotropic": -15.6, "principal_values": [-20.1, -13.5, -13.1]}], "localised_orbitals": [{"eV": -0.21, "spin": "up", "filling": 1.0, "share_on_the_near_atoms": 0.43, "largest_shares": {"Si107": 0.19, "Ge105": 0.04, "Si95": 0.03, "Si128": 0.03}}, {"eV": 0.95, "spin": "down", "filling": 0.0, "share_on_the_near_atoms": 0.4, "largest_shares": {"Si107": 0.19, "Si114": 0.03}}], "included_correction_for_periodic_images_eV": 0.0, "near_atoms_angstrom": {"H241": [0.02, 0.92, -0.45], "H243": [0.47, -0.77, -0.54], "H242": [-0.59, -0.18, 0.9], "Si82": [-0.49, 1.99, -1.35], "Si102": [-1.83, -0.58, 1.61], "Si87": [0.77, -1.92, -1.42], "Si107": [1.98, 0.7, 1.54], "Si92": [-3.54, -1.16, 0.1], "Ge72": [-2.32, 1.23, -2.66], "Si77": [-1.12, -2.41, -2.71], "Si94": [1.35, -3.63, 0.06], "Ge93": [-1.13, 3.73, 0.13], "Si95": [3.69, 1.29, 0.06], "Si117": [-1.14, -2.39, 2.92], "Si74": [2.54, -1.22, -2.76], "Ge78": [1.35, 2.51, -2.74], "Si112": [-2.38, 1.28, 2.9], "Si114": [2.5, -1.16, 2.85], "Si118": [1.31, 2.5, 2.86], "Ge84": [4.34, -0.54, -1.33], "Si88": [3.15, 3.12, -1.29], "Si127": [0.69, -1.77, 4.23], "Si122": [-0.52, 1.88, 4.22]}}, {"charge": "−1", "net_spin_moment_mu_B": 0, "atoms": [{"atom": "H241", "bonds_angstrom": {"Si82": 1.478}, "iao_charge": -0.07}, {"atom": "H242", "bonds_angstrom": {"Si107": 1.475}, "iao_charge": -0.07}, {"atom": "H243", "bonds_angstrom": {"Si102": 1.477}, "iao_charge": -0.07}, {"atom": "Si82", "bonds_angstrom": {"H241": 1.478, "Ge72": 2.366, "Ge78": 2.369, "Ge93": 2.376}, "bond_angles_degrees": [103.8, 104.4, 111.1, 111.9, 112.4, 112.7], "iao_charge": 0.16, "iao_charge_in_the_clean_stack": 0.07}, {"atom": "Si107", "bonds_angstrom": {"H242": 1.475, "Si95": 2.339, "Si118": 2.339, "Si114": 2.341}, "bond_angles_degrees": [103.7, 105.7, 108.5, 111.9, 112.5, 113.8], "iao_charge": 0.1, "iao_charge_in_the_clean_stack": 0.0}, {"atom": "Si102", "bonds_angstrom": {"H243": 1.477, "Si117": 2.337, "Si112": 2.343, "Si92": 2.343}, "bond_angles_degrees": [104.2, 104.6, 109.3, 111.0, 113.4, 113.6], "iao_charge": 0.1, "iao_charge_in_the_clean_stack": 0.0}, {"atom": "Si87", "bonds_angstrom": {"Si74": 2.339, "Si77": 2.346, "Si94": 2.347}, "bond_angles_degrees": [102.5, 103.6, 104.5], "iao_charge": -0.3, "iao_charge_in_the_clean_stack": 0.0}], "distances_across_the_defect_angstrom": {"Si82–Si87": 3.75, "Si102–Si87": 3.87, "Si107–Si87": 3.89, "Si82–Si107": 4.1, "Si82–Si102": 4.12, "Si107–Si102": 4.13}, "new_bonds_angstrom": {"Si82–H241": 1.48, "Si102–H243": 1.48, "Si107–H242": 1.47}, "largest_move_of_a_host_atom_angstrom": {"within 5 Å": 0.2, "beyond": 0.04}, "localised_orbitals": [{"eV": 0.35, "spin": "both", "filling": 1.0, "share_on_the_near_atoms": 0.65, "largest_shares": {"Si87": 0.3, "Si94": 0.05, "Si77": 0.05, "Si74": 0.05}}], "included_correction_for_periodic_images_eV": 0.02}], "hydrogen's_vibrations_in_r²SCAN": {"charge": "0", "stretches_with_only_that_bond's_atoms_moving_per_cm": [{"bond": "Si87–H243", "length_angstrom": 1.476, "with_H": {"harmonic": 2246, "anharmonic_fundamental": 2167}, "with_D": {"harmonic": 1616, "anharmonic_fundamental": 1575}}], "harmonic_modes_of_its_H_with_all_other_atoms_held_per_cm": [487, 507, 523, 590, 637, 659, 2151, 2189, 2229], "their_zero_point_energy_eV": {"H": 0.618, "D": 0.437}}, "higher_forms_with_the_passivant": {"charge +1": {"r²SCAN": [{"eV_higher": 0.07, "net_spin_moment_mu_B": 0, "new_bonds_angstrom": {"Si82–H241": 1.48, "Si87–H243": 1.48, "Si102–H242": 1.49}}, {"eV_higher": 0.11, "net_spin_moment_mu_B": 0, "new_bonds_angstrom": {"Si82–H242": 1.48, "Si87–H243": 1.48, "Si107–H241": 1.49}}]}, "charge −1": {"r²SCAN": [{"eV_higher": 0.04, "net_spin_moment_mu_B": 0, "new_bonds_angstrom": {"Si87–H243": 1.5, "Si102–H242": 1.48, "Si107–H241": 1.48}}]}}, "charges_tried_and_not_held_with_the_passivant": {"r²SCAN": {"+3": "a hole lay in the stack's own filled states, wholly or in part", "+2": "a hole lay in the stack's own filled states, wholly or in part"}}, "run_times": ["r²SCAN relaxation in our DFT code, 103 runs (239 to 241 atoms): 38 to 1,475 s each on 16 vCPUs (AMD EPYC, Intel Xeon).", "search of the defect's forms with the learned potential PET-MAD, 6 runs (239 to 242 atoms): 161 to 479 s each on 16 vCPUs (AMD EPYC, Intel Xeon).", "r²SCAN single point with a search for lower states in our DFT code, 9 runs (239 to 241 atoms): 121 to 580 s each on 16 vCPUs (AMD EPYC, Intel Xeon).", "r²SCAN rough single points on the proposed forms in our DFT code, 17 runs (239 to 242 atoms): 20 to 168 s each on 16 vCPUs (AMD EPYC, AMD EPYC 9755, Intel Xeon, Intel Xeon 6975P-C).", "relaxations with a learned potential, and not DFT, 22 runs (239 to 242 atoms): 5 to 15 s each on one shared H100.", "HSE06 relaxation in our DFT code, 13 runs (239 to 241 atoms): 14 to 42 s each on one H200.", "HSE06 single point with a search for lower states in our DFT code, 9 runs (239 to 241 atoms): 33 to 57 s each on one H200.", "HISS single point with a search for lower states in our DFT code, 6 runs (239 to 240 atoms): 47 to 59 s each on one H200.", "TASK single point with a search for lower states in our DFT code, 6 runs (239 to 240 atoms): 140 to 595 s each on 16 vCPUs (AMD EPYC, Intel Xeon).", "r²SCAN relaxation in our DFT code, 33 runs (242 atoms): 10 to 21 s each on one H100.", "r²SCAN single point with a search for lower states in our DFT code, 3 runs (242 atoms): 12 to 23 s each on one H100.", "HSE06 relaxation in our DFT code, 3 runs (242 atoms): 15 to 27 s each on one H100.", "HSE06 single point with a search for lower states in our DFT code, 3 runs (242 atoms): 37 to 44 s each on one H100.", "HISS single point with a search for lower states in our DFT code, 3 runs (242 atoms): 51 to 59 s each on one H100.", "TASK single point with a search for lower states in our DFT code, 3 runs (242 atoms): 12 to 17 s each on one H100.", "r²SCAN displacements of hydrogen in our DFT code (242 atoms): 3,172 s on 16 vCPUs (AMD EPYC 9755)."]}